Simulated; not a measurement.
{"formula": "LaYCu2O2Te2", "space_group": "P4mm", "property": "pair of antisites", "of": {"defect": "La and Y on each other's sites", "charge": 0}, "method": {"name": "r²SCAN supercell, relaxed in a fixed cell", "program": "dft", "known_error": "It wasn't checked against measurement; in our tests larger cells changed it by up to 0.52 eV, and may change it by more where the two atoms aren't neighbours or leave their sites."}, "notes": ["Two nearby atoms of unlike elements, from among Cu, La, Te and Y, were exchanged in a supercell of 64 atoms that repeats every 11.5 Å, and all atoms were relaxed in the fixed cell.", "Only the neutral defect was calculated, though in a crystal with a gap a charged one may cost less.", "An element's sites are numbered in the order in which the structure lists them.", "The values leave out spin–orbit coupling.", "The remaining notes are on the crystal's structure and ground state.", "r²SCAN puts Cu's and Ag's filled d levels too high, so such a compound's gap is typically 0.6 to 1.1 eV too narrow, and can close.", "With spin–orbit coupling a gap in r²SCAN is usually too narrow, so it needn't be nearer the real one than the gap without."], "values": {"energy_to_exchange_two_nearby_atoms_eV": -0.23}, "structure": {"cell": {"a": 4.079, "c": 9.401}, "sites": [["La", "1a", 0, 0, 0], ["Y", "1b", 0.5, 0.5, 0.24], ["Cu", "2c", 0.5, 0, 0.6211], ["O", "2c", 0.5, 0, 0.1323], ["Te", "1a", 0, 0, 0.4416], ["Te", "1b", 0.5, 0.5, 0.7997]], "relaxed_in": "r²SCAN", "starting_structure": "a calculated one from the Open Quantum Materials Database"}, "ground_state": {"method": "r²SCAN", "program": "dft", "energy_above_hull_meV_per_atom": 38, "magnetic_order": "none"}, "notes_on_the_results": {"notes": ["The cheapest pair that stays exchanged is La–Y (3.66 Å), whose exchange takes −0.23 eV. Since that is below zero, the crystal is lower with some atoms exchanged than in this order.", "The mean distance to the atoms that were nearest to each site goes from 2.39 to 2.24 Å with Y on La's site (4 O) and from 2.28 to 2.43 Å with La on Y's site (4 O).", "The crystal's gap in r²SCAN is 1.50 eV, and the swap leaves no level deep in it, and no free electrons or holes.", "A learned potential (PET-OMat) gave DFT its first guesses, and found no other low minimum by pushing the atoms around this pair, leaving aside any in which it goes back. Also relaxed: Cu–Te1 (4.86 Å), 4.15 eV higher; Cu–Te2 (4.86 Å), 4.31 eV higher; Cu–La (4.10 Å), 4.80 eV higher. Cu–Te2 (2.64 Å), Cu–Te1 (2.65 Å) and La–Te2 (3.44 Å) don't count, since on relaxing one of the two atoms goes back to its own site. Further pairs were relaxed only with that potential, which puts Cu–Y (4.12 Å), Cu–La (5.79 Å), Cu–La (6.18 Å) and 4 more higher, though it can misrank them."]}, "run_times": {"this_property": ["The learned potential PET-OMat, relaxations of a supercell with an antisite pair, 2 runs (64 atoms): 49 s (9 defect positions) and 2.0 min (5 defect positions) on 16 vCPUs.", "r²SCAN relaxation in a fixed cell, 10 runs (64 atoms, 9 k-points): from 41 s (5 steps) to 3.2 min (15 steps) on 16 vCPUs (AMD EPYC), summing to 17 min.", "r²SCAN single point, 18 runs (64 atoms): from 34 s (16 k-points) to 79 s (9 k-points, spin-polarised) on 16 vCPUs, summing to 17 min.", "r²SCAN single point, 2 runs (8 atoms): 8 s (72 k-points) and 11 s (128 k-points) on 4 vCPUs (AMD EPYC).", "Together these used 9.8 vCPU-hours.", "Its runs, timed or not, include those on the perfect crystal."]}}